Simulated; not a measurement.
{"formula": "Cu2HgSiTe4", "space_group": "I-42m", "property": "surface energy and band edges", "of": {"face": "(1 1 0)", "termination": "half a plane of Cu, with Te at 0.18 Å beneath it as cut"}, "method": {"name": "r²SCAN+rVV10 on a slab, with HSE06 for the band edges that are marked so", "program": "dft", "known_error": "In our tests on ten faces, ionisation energies were on average 0.4 eV off in HSE06 and 0.8 in r²SCAN, and up to 1.1 and 1.7 too low (MgO), and seven faces' affinities 0.3 and 0.4 eV off on average, and up to 0.9 and 1.2; the surface energy is untested."}, "notes": ["The cut leaves half of one plane on each side, and a face that ends in a whole plane can have very different values.", "The cut breaks 7.9 Cu–Te (2.56 Å) and 3.9 Hg–Te (2.83 Å) bonds per nm², for the two new faces together.", "The slab is bare and stoichiometric. A learned potential (PET-OMat) chose its cut and starting positions, from which r²SCAN+rVV10 relaxed it, with its middle held. A reconstruction may have been missed.", "The remaining notes are on the crystal's structure and ground state.", "The ground state's two gaps alone don't show whether spin–orbit coupling has inverted the bands.", "r²SCAN+rVV10 puts Cu's and Ag's filled d levels too high, so such a compound's gap is typically 0.6 to 1.1 eV too narrow, and can close.", "With spin–orbit coupling a gap in r²SCAN+rVV10 is usually too narrow, unless the bands are inverted, so it needn't be nearer the real one than the gap without."], "caution": "Some of these results are doubtful; see the notes after them.", "structure": {"cell": {"a": 6.117, "c": 11.78}, "sites": [["Cu", "4d", 0, 0.5, 0.25], ["Hg", "2a", 0, 0, 0], ["Si", "2b", 0, 0, 0.5], ["Te", "8i", 0.2295, 0.2295, 0.3646]], "relaxed_in": "r²SCAN+rVV10", "starting_structure": "a calculated one from the Materials Project", "slab": {"atoms": 40, "thickness_A": 21.6, "surface_cell": {"a": 7.31, "b": 7.31, "gamma": 107.4}}}, "values": {"surface_energy_J_per_m2": 0.61, "ionisation_energy_eV": 4.98, "electron_affinity_eV": 4.68, "ionisation_energy_hse06_eV": 5.37, "electron_affinity_hse06_eV": 4.52, "gap_at_face_eV": 0.3, "tensile_surface_stress_averaged_over_directions_N_per_m": 0.2, "outer_atoms_move_out_from_slab_middle_A": {"Cu": -0.74}}, "ground_state": {"method": "r²SCAN+rVV10", "program": "dft", "energy_above_hull_meV_per_atom": 0, "magnetic_order": "none"}, "notes_on_the_results": {"notes": ["Relaxing moves Cu atoms by up to 1.0 Å, so the values are of a face that has rearranged, and may no longer end as it was cut.", "The values leave out spin–orbit coupling, which takes the crystal's gap from 0.30 to 0.14 eV, and can move both band edges. If it inverts the bands, the real face may have states that cross the gap.", "Another cut of this face gives 0.57 J/m², as the mean of its two sides."]}, "run_times": {"this_property": ["The learned potential PET-OMat, first guess at the structure, which DFT may not use (8 atoms): 10 s on 4 vCPUs (Intel Xeon).", "The learned potential PET-OMat, screening and relaxations of candidate slabs, 3 runs (at most 128 atoms): from 42 s (1 face) to 3.0 min (12 faces) on 16 vCPUs (Intel Xeon), summing to 4.6 min.", "r²SCAN+rVV10 relaxation in a fixed cell, 11 runs (cell with vacuum): from 1.9 min (24 atoms, 16 k-points, 5 steps) to 24 min (64 atoms, 8 k-points, 5 steps) on 16 vCPUs, summing to 93 min.", "r²SCAN+rVV10 single point, 22 runs: from 25 s (16 atoms, 84 k-points) to 8.9 min (64 atoms, 12 k-points, cell with vacuum) on 16 vCPUs, summing to 67 min.", "r²SCAN+rVV10 single point, 6 runs: from 14 s (8 atoms, 128 k-points) to 2.4 min (24 atoms, 9 k-points, cell with vacuum) on 4 vCPUs (AMD EPYC), summing to 5.5 min.", "r²SCAN+rVV10 single point (64 atoms, 40 k-points, cell with vacuum): 13 min on 32 vCPUs (AMD EPYC).", "r²SCAN+rVV10 single point with band energies, 4 runs (cell with vacuum): from 2.3 min (32 atoms, 25 k-points, bands at 16 k-points) to 30 min (64 atoms, 12 k-points, bands at 17 k-points) on 16 vCPUs, summing to 52 min.", "r²SCAN+rVV10 single point with band energies, 2 runs (8 atoms, bands at 1 k-point): 10 s (75 k-points) and 12 s (5×5×5 k-mesh) on 4 vCPUs (AMD EPYC).", "HSE06 single point with band energies, 2 runs (8 atoms, 75 k-points): 67 s (bands at 3 k-points) and 76 s (bands at 1 k-point) on 16 vCPUs.", "HSE06 single point, 4 runs: from 36 s (8 atoms, 75 k-points) to 17 min (24 atoms, 9 k-points, cell with vacuum) on 16 vCPUs (AMD EPYC), summing to 31 min.", "HSE06 single point, 2 runs (48 atoms, 6 k-points, cell with vacuum): 38 min to 3.4 h each on 32 vCPUs (AMD EPYC).", "Together these used 203 vCPU-hours.", "These runs were for 6 cuts of its faces together."]}}